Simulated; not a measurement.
{"title": "The residual resistivity of Ir (fcc) with Hf on sites of Ir, 12.0 for each 100 of all its sites", "composition, at.%": {"Ir": 88.0, "Hf": 12.0}, "the perfect crystal": "Ir (fcc), Fm-3m (225)", "series": ["The residual resistivity of Ir (fcc) with Hf on sites of Ir", "The residual resistivity of Ir (fcc) with defects, about 12 for each 100 of all the crystal's sites", "The residual resistivity of metals with Hf on sites of the host, about 12 for each 100 of all the crystal's sites"], "method": "The Kubo–Greenwood formula, summed by our own script on the levels and velocities of plane-wave PAW DFT in VASP 6.6.1, in r²SCAN, PBEsol and LDA, all on structures that PBEsol relaxed at 400 eV on 2×2×2 k-points. Each method has one self-consistent run on each cell, on 8 other inequivalent k-points, at 400 eV, with a Gaussian smearing of 0.1 eV and the PBE PAW datasets Hf_pv and Ir. The runs have no spin, and no moments were tried. A periodic cell conducts perfectly by itself, so each one's conductivity, as a mean over directions, was summed with an added scattering rate η of 0.1 to 0.5 eV (a Lorentzian's half width), and fitted to 1/(ρ + aη) + cη. The result is the cells' mean ρ, and the extrapolation is our own. The atoms are at rest, so it leaves out phonons, as well as grain boundaries, surfaces, spin–orbit coupling and localisation beyond the cell.", "structures found by": "Three supercells of different shapes each had 208 Ir sites. In each, 25 random Ir atoms were replaced by Hf. Each cell was shaken and relaxed on the learned potential PET-MAD, and PBEsol then relaxed its atoms and its cell. The disorder is frozen in, and wasn't annealed. We didn't calculate whether the crystal would hold so much, or would hold it in this form, so a real film may instead have other defects, clusters or a second phase.", "our tests": "We compared about 680 of our results with about 3 defects for each 100 sites, in PBEsol, with the dilute limit by another method and program, which they needn't match exactly. In hosts with ample carriers, about 530 defects with no spin gave a median of 0.99 times that limit, with four fifths between 0.78 and 1.22 times, and all between 0.3 and 2.5. Another 70 weak scatterers, whose limit is under 5 µΩ·cm, gave 0.8 to 2.3 times, and 34 that were run with spin 0.2 to 1.9. In semimetals and other hosts with few carriers, 46 gave 0.1 to 3.3 times. That leaves out the cases that we call unresolved and ten whose guests lay in another place, and no larger amount was compared. The functionals share these errors, so their spread is no bound on them.", "lab check": "This method narrowly passed its lab check on crystals. r²SCAN (or PBEsol, for three with moments) was off by a factor of 1.32 on average, where our limit for passing is 1.35, against the measured residual resistivities of 21 crystals with 2 to 26% of vacancies or solutes. It gave 0.6 to 1.3 times the measured value, but 3.5 times for one nitride whose perfect crystal is unstable. It put in the right order all ten pairs that differ only in amount, and whose measured values differ by over 20%. None had interstitials or exchanged atoms, and none was of NiAl, TiN, Ru, Mo, Rh or Ir.", "doubts": ["Spin–orbit coupling, which these values lack, raised the resistivity of a lone defect of their sort by 20% in our other runs."], "results": {"r²SCAN": {"the residual resistivity, in µΩ·cm": 46.4, "the same from each cell alone, µΩ·cm": [45.4, 47.9, 45.8], "the same from η of 0.2 to 0.6 eV, µΩ·cm": 47.1, "the same for the perfect crystal, which should give zero, µΩ·cm": 0.1, "states at the Fermi level, per eV and atom": 0.77, "the perfect crystal's states there": 0.81}, "PBEsol": {"the residual resistivity, in µΩ·cm": 44.8, "the same from each cell alone, µΩ·cm": [44.1, 46.3, 44.0], "the same from η of 0.2 to 0.6 eV, µΩ·cm": 45.5, "the same for the perfect crystal, which should give zero, µΩ·cm": 0.1, "states at the Fermi level, per eV and atom": 0.83, "the perfect crystal's states there": 0.84}, "LDA": {"the residual resistivity, in µΩ·cm": 44.3, "the same from each cell alone, µΩ·cm": [43.2, 45.9, 43.7], "the same from η of 0.2 to 0.6 eV, µΩ·cm": 44.9, "the same for the perfect crystal, which should give zero, µΩ·cm": 0.1, "states at the Fermi level, per eV and atom": 0.83, "the perfect crystal's states there": 0.84}}, "the methods' range, as % of their mean": 5, "the resistivity over the number of defects for each 100 of all the sites, µΩ·cm": {"r²SCAN": 3.9, "PBEsol": 3.7, "LDA": 3.7}, "each element's rough share of the states at the Fermi level within the atoms' spheres, in r²SCAN, %": {"Ir": 96, "Hf": 4}, "the relaxed cells, in PBEsol": {"density, g/cm³": 21.6, "the perfect crystal's density, g/cm³": 22.6, "swelling over the perfect crystal with as many sites, % by volume (unsure by 0.5 points or more)": 3.9, "the largest principal strain of any cell against the perfect crystal, at equal volumes, % (unsure by up to 2 points)": 0.1, "rms move of the atoms from their sites, Å": 0.07, "shortest and typical distance from an atom of the first element to the nearest of the second, Å": {"Hf–Hf": [2.8, 2.95], "Hf–Ir": [2.61, 2.68], "Ir–Ir": [2.63, 2.68]}}, "the first cell": {"vectors, Å": [[3.883, -9.718, 9.705], [3.884, -7.778, -11.649], [13.586, 5.829, 0.0]], "atoms, Å": [["Hf", 15.55, -13.68, -2.03], ["Hf", 19.41, -9.73, -1.94], ["Hf", 15.52, -11.51, -0.01], ["Hf", 7.83, -5.9, -9.69], ["Hf", 5.8, -9.75, -7.96], ["Hf", 11.66, -3.96, -7.73], ["Hf", 5.83, -11.7, -5.75], ["Hf", 15.52, -5.84, -1.94], ["Hf", 9.65, -13.52, 0.03], ["Hf", 5.8, -7.86, -5.85], ["Hf", 7.77, -9.71, -1.95], ["Hf", 13.61, -9.74, 3.89], ["Hf", 5.84, -5.83, -3.89], ["Hf", 9.74, -4.01, -2.0], ["Hf", 17.45, -3.86, 5.81], ["Hf", 1.95, -3.89, -5.83], ["Hf", 5.75, -3.91, -1.86], ["Hf", 7.66, -1.83, -2.02], ["Hf", 9.81, 0.12, -2.04], ["Hf", 3.87, -7.77, 0.01], ["Hf", 9.78, -1.94, 0.17], ["Hf", 9.6, -7.86, 5.82], ["Hf", 11.64, -5.83, 5.89], ["Hf", 13.71, -3.8, 5.84], ["Hf", 11.6, 3.9, 0.0], ["Ir", 17.4, -3.9, -9.73], ["Ir", 17.45, -5.87, -7.77], ["Ir", 17.42, -7.77, -5.81], ["Ir", 15.5, -11.59, -3.88], ["Ir", 17.43, -9.67, -3.88], ["Ir", 19.41, -7.78, -3.89], ["Ir", 17.4, -11.64, -1.99], ["Ir", 11.64, -5.85, -9.69], ["Ir", 13.59, -3.89, -9.67], ["Ir", 15.47, -1.98, -9.71], ["Ir", 9.69, -9.72, -7.74], ["Ir", 11.65, -7.79, -7.77], ["Ir", 13.61, -5.85, -7.74], ["Ir", 15.53, -3.92, -7.73], ["Ir", 9.7, -11.68, -5.82], ["Ir", 11.65, -9.69, -5.87], ["Ir", 13.57, -7.77, -5.82], ["Ir", 15.52, -5.89, -5.83], ["Ir", 17.38, -3.9, -5.85], ["Ir", 9.73, -13.59, -3.86], ["Ir", 11.65, -11.62, -3.94], ["Ir", 13.59, -9.72, -3.9], ["Ir", 15.5, -7.77, -3.94], ["Ir", 17.46, -5.85, -3.89], ["Ir", 9.67, -15.5, -1.94], ["Ir", 11.63, -13.63, -1.94], ["Ir", 13.53, -11.62, -1.94], ["Ir", 15.53, -9.64, -1.94], ["Ir", 17.45, -7.77, -1.93], ["Ir", 17.51, -9.68, 0.02], ["Ir", 19.46, -7.73, 0.01], ["Ir", 5.78, -7.73, -9.73], ["Ir", 9.68, -3.85, -9.73], ["Ir", 7.8, -7.84, -7.73], ["Ir", 9.75, -5.86, -7.75], ["Ir", 13.62, -1.93, -7.77], ["Ir", 15.51, 0.04, -7.8], ["Ir", 7.82, -9.76, -5.81], ["Ir", 9.73, -7.8, -5.84], ["Ir", 11.65, -5.88, -5.8], ["Ir", 13.67, -3.92, -5.83], ["Ir", 15.54, -1.89, -5.83], ["Ir", 7.82, -11.69, -3.88], ["Ir", 9.75, -9.71, -3.9], ["Ir", 11.66, -7.8, -3.84], ["Ir", 13.57, -5.84, -3.89], ["Ir", 15.52, -3.89, -3.85], ["Ir", 7.77, -13.54, -1.95], ["Ir", 9.79, -11.63, -1.97], ["Ir", 11.6, -9.71, -1.93], ["Ir", 13.6, -7.82, -1.95], ["Ir", 17.49, -3.88, -1.96], ["Ir", 7.77, -15.59, 0.02], ["Ir", 11.69, -11.64, -0.01], ["Ir", 13.57, -9.67, 0.03], ["Ir", 15.5, -7.79, 0.0], ["Ir", 17.49, -5.83, 0.01], ["Ir", 13.53, -11.69, 1.94], ["Ir", 15.54, -9.71, 2.0], ["Ir", 17.46, -7.76, 1.9], ["Ir", 3.83, -7.78, -7.78], ["Ir", 5.83, -5.85, -7.75], ["Ir", 7.78, -3.9, -7.71], ["Ir", 7.78, -5.84, -5.88], ["Ir", 9.77, -3.88, -5.82], ["Ir", 11.71, -1.98, -5.82], ["Ir", 13.59, -0.01, -5.86], ["Ir", 5.77, -9.71, -3.84], ["Ir", 7.85, -7.77, -3.94], ["Ir", 9.71, -5.86, -3.92], ["Ir", 11.68, -3.89, -3.92], ["Ir", 13.61, -1.97, -3.93], ["Ir", 15.52, -0.02, -3.87], ["Ir", 5.8, -11.68, -1.93], ["Ir", 9.75, -7.78, -1.92], ["Ir", 11.7, -5.83, -1.95], ["Ir", 13.58, -3.92, -1.94], ["Ir", 15.47, -2.02, -1.91], ["Ir", 7.74, -11.66, 0.01], ["Ir", 9.69, -9.73, 0.01], ["Ir", 11.63, -7.75, 0.02], ["Ir", 13.57, -5.86, 0.0], ["Ir", 15.49, -3.9, 0.05], ["Ir", 7.75, -13.62, 1.96], ["Ir", 9.72, -11.63, 1.93], ["Ir", 11.65, -9.71, 1.93], ["Ir", 13.61, -7.77, 1.92], ["Ir", 15.55, -5.84, 1.91], ["Ir", 17.46, -3.9, 1.96], ["Ir", 15.56, -7.73, 3.9], ["Ir", 17.46, -5.83, 3.88], ["Ir", 3.87, -5.85, -5.82], ["Ir", 5.79, -3.9, -5.87], ["Ir", 7.72, -1.94, -5.8], ["Ir", 3.86, -7.78, -3.85], ["Ir", 7.74, -3.87, -3.95], ["Ir", 9.73, -2.0, -3.87], ["Ir", 11.76, -0.03, -3.9], ["Ir", 13.62, 1.94, -3.87], ["Ir", 5.81, -7.75, -1.93], ["Ir", 7.75, -5.9, -1.91], ["Ir", 11.65, -1.93, -1.93], ["Ir", 13.63, 0.0, -1.92], ["Ir", 5.78, -9.72, 0.03], ["Ir", 7.74, -7.76, 0.01], ["Ir", 9.72, -5.85, 0.04], ["Ir", 11.7, -3.91, 0.02], ["Ir", 13.58, -1.96, 0.0], ["Ir", 15.5, -0.05, -0.02], ["Ir", 5.84, -11.61, 1.96], ["Ir", 7.79, -9.71, 1.91], ["Ir", 9.69, -7.79, 1.97], ["Ir", 11.61, -5.82, 1.97], ["Ir", 13.57, -3.9, 1.95], ["Ir", 15.51, -1.94, 1.96], ["Ir", 7.75, -11.64, 3.86], ["Ir", 9.71, -9.68, 3.84], ["Ir", 11.62, -7.72, 3.81], ["Ir", 13.6, -5.8, 3.83], ["Ir", 15.51, -3.85, 3.8], ["Ir", 13.6, -7.75, 5.78], ["Ir", 15.55, -5.88, 5.8], ["Ir", 3.9, -3.86, -3.88], ["Ir", 5.8, -1.93, -3.93], ["Ir", 7.76, 0.0, -3.99], ["Ir", 3.82, -5.8, -1.96], ["Ir", 11.7, 1.95, -1.97], ["Ir", 13.64, 3.9, -1.94], ["Ir", 5.85, -5.87, 0.03], ["Ir", 7.8, -3.89, 0.03], ["Ir", 11.72, 0.0, 0.03], ["Ir", 13.61, 1.96, 0.01], ["Ir", 5.81, -7.8, 1.95], ["Ir", 7.75, -5.83, 1.95], ["Ir", 9.71, -3.9, 1.95], ["Ir", 11.71, -1.93, 1.96], ["Ir", 13.61, 0.02, 1.95], ["Ir", 5.83, -9.73, 3.85], ["Ir", 7.76, -7.78, 3.88], ["Ir", 9.71, -5.84, 3.91], ["Ir", 11.65, -3.88, 3.87], ["Ir", 13.6, -1.92, 3.93], ["Ir", 15.53, 0.01, 3.87], ["Ir", 5.81, -11.66, 5.84], ["Ir", 7.71, -9.75, 5.83], ["Ir", 15.55, -1.85, 5.82], ["Ir", 11.6, -7.87, 7.78], ["Ir", 13.64, -5.87, 7.74], ["Ir", 15.58, -3.87, 7.75], ["Ir", 1.94, -3.91, -1.94], ["Ir", 3.85, -1.96, -1.95], ["Ir", 5.72, -0.01, -1.89], ["Ir", 3.83, -3.91, 0.04], ["Ir", 5.85, -1.99, 0.02], ["Ir", 7.76, -0.04, 0.01], ["Ir", 9.72, 1.85, 0.08], ["Ir", 3.87, -5.79, 1.94], ["Ir", 5.82, -3.89, 1.93], ["Ir", 7.75, -1.97, 1.95], ["Ir", 9.7, 0.02, 1.98], ["Ir", 11.65, 1.9, 1.96], ["Ir", 3.9, -7.73, 3.86], ["Ir", 5.85, -5.86, 3.86], ["Ir", 7.76, -3.91, 3.86], ["Ir", 9.69, -1.96, 3.87], ["Ir", 11.64, -0.08, 3.9], ["Ir", 5.87, -7.79, 5.8], ["Ir", 7.76, -5.77, 5.8], ["Ir", 9.69, -3.89, 5.81], ["Ir", 11.59, -1.98, 5.78], ["Ir", 5.8, -9.69, 7.78], ["Ir", 7.71, -7.74, 7.8], ["Ir", 9.63, -5.79, 7.74], ["Ir", 1.96, -1.96, 0.0], ["Ir", 3.87, -0.04, 0.01], ["Ir", 5.79, 1.94, -0.05], ["Ir", 1.92, -3.93, 1.95], ["Ir", 3.9, -1.95, 1.94], ["Ir", 5.84, -0.01, 1.95], ["Ir", 3.91, -3.88, 3.9], ["Ir", 3.95, -5.83, 5.8], ["Ir", 3.92, -7.73, 7.75], ["Ir", 0.06, 0.0, 0.0]]}, "run_times": ["relaxations with the learned potential PET-MAD, and not DFT, 4 runs (208 atoms): 32 to 35 s each on 4 vCPUs (AMD EPYC).", "PBEsol relaxation, in VASP, 4 runs (208 atoms): 1,807 to 5,504 s each on 32 vCPUs (AMD EPYC).", "r²SCAN single point with optical matrix elements, in VASP, 6 runs (208 atoms): 3,081 to 13,011 s each on 32 vCPUs (AMD EPYC, Intel Xeon).", "PBEsol single point with optical matrix elements, in VASP, 6 runs (208 atoms): 2,370 to 7,730 s each on 32 vCPUs (AMD EPYC).", "LDA single point with optical matrix elements, in VASP, 6 runs (208 atoms): 1,721 to 7,701 s each on 32 vCPUs (AMD EPYC, Intel Xeon)."]}